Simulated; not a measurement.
{"material": "HfN on Si(001)", "family": "metallic compounds on silicon and germanium", "design": {"semiconductor": "Si", "face": "(001)", "contact": "HfN"}, "name": "HfN on Si(001)", "semiconductor": "Si", "semiconductor_face": "(001)", "contact": "HfN", "contact_structure": "rock salt", "contact_space_group": "Fm-3m", "spin": "none, so any magnetic order is left out", "terminating_element": null, "segregated_element": null, "method": "Periodic cells of alternating semiconductor and contact, each with two interfaces and its own orientation of the contact, which takes the strain. The learned potential PET-MAD chose each cell's endings and arrangement. Our DFT code then relaxed all but the semiconductor's middle in r²SCAN (PAW, 480 eV). A barrier joins r²SCAN's Fermi level to the bulk's HSE06 band edges through the electrostatic potential in that middle, with spin–orbit coupling in the valence edge. It and the interface energy are means of the cell's two interfaces. The interface energy is against the bulk semiconductor and the strained contact, whose strain energy is the learned potential's, at the chemical potentials given, and against the pure element for any added atoms. A relaxation has settled once its forces are under 0.12 eV/Å and the next step promises under 0.03 eV, or once they are under 0.35 eV/Å and two steps have gained under 0.03 eV.", "check_against_measurements": {"summary": "This method failed its comparison with measurements on such contacts. Against published barriers of 12 compound contacts on Si and Ge, half of them sputtered nitrides and most with one reading, it was 0.30 eV off (root mean square). The difference between two contacts was 0.36 eV off, which is worse than the 0.26 eV of predicting none, and had the right sign in only 7 of 18 pairs that differ by 0.2 eV or more. Three of the nitrides, including the worst miss, had an amorphous layer at the interface, which the calculation lacks, but it fails without them too. SiGe and interface energies are unchecked. So these values are this method's, and aren't known to be a real contact's.", "properties": {}}, "notes": ["with one cell, the barrier is that of the arrangement found, and another search could give a different one", "every interface is clean and at 0 K; the search lets the outer 3 to 4 Å of each crystal mix, which for a reactive metal can take up most or all of the contact, as that may be only 11 Å thick", "the search is short and can miss the lowest arrangement, and the barriers have no image lowering or band bending", "the k-mesh is shifted to leave out the zone's centre, so states at a band's very edge aren't sampled; a negative barrier means that the Fermi level lies in the band, and its size is rough", "VASP supplied the band edges' small steps from the k-mesh to the true extrema, and the spin–orbit shift"], "electron_barrier_eV": 0.32, "hole_barrier_eV": 0.8, "hse06_band_gap_eV": 1.12, "interface_energy_J_per_m2": 1.31, "values_are": "means over the cells", "cells_without_a_result": 0, "barrier_standard_error_eV": 0.14, "barrier_standard_error_is": "from the 0.14 eV by which such a contact's cells usually scatter", "chemical_potentials_against_the_elements_eV": {"Si": 0.0, "Hf": -1.88, "N": -1.88}, "cells": [{"contact_face": "(111)", "contact_strains_percent": [2.0, -1.8], "area_angstrom2": 44.4, "formula": "Hf25N30Si50", "electron_barrier_eV": 0.32, "hole_barrier_eV": 0.8, "interface_energy_J_per_m2": 1.31, "k_mesh": [6, 4, 1], "largest_force_eV_per_angstrom": 0.034, "relaxation_settled": true, "thickest_mixed_layer_angstrom": 0.0, "contact_atoms": 55, "contact_atoms_over_3.6_angstrom_from_the_semiconductors": 35, "structure_from_the_learned_potential": {"lattice_angstrom": [[3.846, 3.846, 0.0], [-7.693, 3.846, 0.0], [-1.434, 0.518, 36.775]], "species": ["N", "N", "N", "N", "N", "Hf", "Hf", "Hf", "Hf", "Hf", "N", "N", "N", "N", "N", "Si", "Si", "Si", "Si", "Si", "Si", "Si", "Si", "Si", "Si", "Si", "Si", "Si", "Si", "Si", "Si", "Si", "Si", "Si", "Si", "Si", "Si", "Si", "Si", "Si", "Si", "Si", "Si", "Si", "Si", "Si", "Si", "Si", "Si", "Si", "Si", "Si", "Si", "Si", "Si", "Si", "Si", "Si", "Si", "Si", "Si", "Si", "Si", "Si", "Si", "N", "N", "N", "N", "N", "Hf", "Hf", "Hf", "Hf", "Hf", "N", "N", "N", "N", "N", "Hf", "Hf", "Hf", "Hf", "Hf", "N", "N", "N", "N", "N", "Hf", "Hf", "Hf", "Hf", "Hf", "N", "N", "N", "N", "N", "Hf", "Hf", "Hf", "Hf", "Hf"], "cartesian_positions_angstrom": [[-3.162, 2.585, -14.501], [-0.053, 3.345, -14.475], [-2.414, 5.712, -14.456], [-5.504, 4.884, -14.408], [3.011, 4.111, -14.406], [-0.632, 5.13, -13.161], [-3.636, 4.376, -13.129], [-1.365, 2.118, -13.096], [1.743, 2.824, -13.07], [-6.793, 3.648, -12.973], [-1.89, 3.854, -12.188], [-5.0, 3.07, -12.082], [1.199, 4.625, -12.085], [-4.18, 6.081, -11.869], [0.374, 1.65, -11.863], [0.608, 4.731, -10.447], [-4.429, 2.949, -10.434], [-3.996, 5.393, -10.221], [0.167, 2.325, -10.214], [-1.733, 1.828, -8.904], [-2.109, 5.873, -8.9], [-5.763, 5.771, -8.766], [-1.922, 3.85, -7.615], [1.999, 3.851, -7.435], [-5.842, 3.849, -7.434], [-3.835, 3.836, -6.167], [3.848, 3.848, -6.043], [-0.007, 3.857, -6.167], [-3.846, 5.77, -4.76], [0.0, 1.923, -4.76], [0.0, 5.77, -4.76], [-1.923, 1.923, -3.4], [-1.923, 5.77, -3.4], [1.923, 1.923, -3.4], [-1.923, 3.846, -2.04], [-5.77, 3.846, -2.04], [1.923, 3.846, -2.04], [3.846, 3.846, -0.68], [0.0, 3.846, -0.68], [-3.846, 3.846, -0.68], [0.0, 1.923, 0.68], [0.0, 5.77, 0.68], [-3.846, 5.77, 0.68], [-1.923, 5.77, 2.04], [1.923, 1.923, 2.04], [-1.923, 1.923, 2.04], [-5.77, 3.846, 3.4], [1.923, 3.846, 3.4], [-1.923, 3.846, 3.4], [0.0, 3.846, 4.76], [-3.846, 3.846, 4.76], [0.0, 0.0, 4.76], [-0.008, 5.78, 6.166], [-3.838, 5.759, 6.168], [-0.003, 1.922, 6.041], [1.845, 1.92, 7.435], [-1.851, 1.919, 7.437], [-1.921, 5.768, 7.614], [1.916, 3.842, 8.769], [-5.96, 3.942, 8.901], [-1.739, 3.745, 8.898], [-4.012, 7.288, 10.212], [0.148, 4.222, 10.217], [-3.259, 2.818, 10.432], [-4.454, 4.878, 10.446], [-0.369, 0.268, 11.86], [0.335, 3.53, 11.865], [-2.691, 2.694, 12.082], [-5.045, 4.984, 12.084], [-1.955, 5.757, 12.188], [-0.899, 2.118, 12.975], [2.103, 2.941, 13.068], [-6.328, 3.646, 13.096], [-0.212, 5.234, 13.127], [-3.216, 4.479, 13.159], [0.84, 1.653, 14.404], [1.661, 4.726, 14.405], [-1.428, 3.9, 14.453], [-3.791, 6.263, 14.474], [-4.527, 3.176, 14.5], [-5.067, 4.972, 15.798], [-1.974, 5.729, 15.821], [0.347, 3.424, 15.771], [-0.435, 0.36, 15.773], [-2.725, 2.639, 15.793], [-3.277, 4.426, 17.066], [-0.187, 5.2, 17.07], [2.124, 2.906, 17.071], [-6.35, 3.662, 17.072], [-0.947, 2.135, 17.068], [0.822, 1.6, 18.388], [-3.795, 6.217, 18.39], [-1.485, 3.91, 18.386], [1.592, 4.68, 18.389], [-4.564, 3.14, 18.388], [-5.089, 4.927, 19.702], [-2.0, 5.699, 19.707], [0.293, 3.375, 19.701], [-0.482, 0.298, 19.704], [-2.773, 2.618, 19.7], [-0.998, 2.075, 21.002], [2.066, 2.857, 21.005], [-3.308, 4.398, 20.955], [-0.214, 5.156, 20.977], [-6.402, 3.642, 20.982]]}, "structure_relaxed_in_r2scan": {"lattice_angstrom": [[3.846, 3.846, 0.0], [-7.693, 3.846, 0.0], [-1.408, 0.537, 36.727]], "species": ["N", "N", "N", "N", "N", "Hf", "Hf", "Hf", "Hf", "Hf", "N", "N", "N", "N", "N", "Si", "Si", "Si", "Si", "Si", "Si", "Si", "Si", "Si", "Si", "Si", "Si", "Si", "Si", "Si", "Si", "Si", "Si", "Si", "Si", "Si", "Si", "Si", "Si", "Si", "Si", "Si", "Si", "Si", "Si", "Si", "Si", "Si", "Si", "Si", "Si", "Si", "Si", "Si", "Si", "Si", "Si", "Si", "Si", "Si", "Si", "Si", "Si", "Si", "Si", "N", "N", "N", "N", "N", "Hf", "Hf", "Hf", "Hf", "Hf", "N", "N", "N", "N", "N", "Hf", "Hf", "Hf", "Hf", "Hf", "N", "N", "N", "N", "N", "Hf", "Hf", "Hf", "Hf", "Hf", "N", "N", "N", "N", "N", "Hf", "Hf", "Hf", "Hf", "Hf"], "cartesian_positions_angstrom": [[-3.182, 2.566, -14.474], [-0.078, 3.357, -14.45], [-2.402, 5.69, -14.436], [-5.485, 4.88, -14.401], [2.996, 4.133, -14.4], [-0.625, 5.132, -13.073], [-3.645, 4.38, -13.125], [-1.368, 2.116, -13.076], [1.743, 2.818, -13.104], [-6.801, 3.643, -13.006], [-1.909, 3.845, -12.168], [-5.022, 3.098, -12.077], [1.22, 4.603, -12.082], [-4.174, 6.083, -11.862], [0.372, 1.643, -11.856], [0.617, 4.743, -10.439], [-4.436, 2.922, -10.434], [-4.0, 5.374, -10.227], [0.173, 2.327, -10.218], [-1.718, 1.831, -8.901], [-2.118, 5.866, -8.9], [-5.765, 5.762, -8.764], [-1.923, 3.848, -7.616], [2.009, 3.848, -7.43], [-5.85, 3.839, -7.425], [-3.837, 3.838, -6.167], [3.847, 3.847, -6.032], [-0.006, 3.855, -6.17], [-3.846, 5.77, -4.76], [0.0, 1.923, -4.76], [0.0, 5.77, -4.76], [-1.923, 1.923, -3.4], [-1.923, 5.77, -3.4], [1.923, 1.923, -3.4], [-1.923, 3.846, -2.04], [-5.77, 3.846, -2.04], [1.923, 3.846, -2.04], [3.846, 3.846, -0.68], [0.0, 3.846, -0.68], [-3.846, 3.846, -0.68], [0.0, 1.923, 0.68], [0.0, 5.77, 0.68], [-3.846, 5.77, 0.68], [-1.923, 5.77, 2.04], [1.923, 1.923, 2.04], [-1.923, 1.923, 2.04], [-5.77, 3.846, 3.4], [1.923, 3.846, 3.4], [-1.923, 3.846, 3.4], [0.0, 3.846, 4.76], [-3.846, 3.846, 4.76], [0.0, 0.0, 4.76], [-0.011, 5.777, 6.168], [-3.841, 5.761, 6.171], [-0.002, 1.922, 6.033], [1.835, 1.917, 7.432], [-1.845, 1.925, 7.427], [-1.924, 5.764, 7.618], [1.916, 3.848, 8.767], [-5.979, 3.933, 8.903], [-1.732, 3.744, 8.903], [-4.023, 7.28, 10.222], [0.151, 4.233, 10.231], [-3.259, 2.84, 10.439], [-4.468, 4.864, 10.444], [-0.377, 0.27, 11.861], [0.322, 3.523, 11.866], [-2.676, 2.661, 12.082], [-5.072, 5.002, 12.087], [-1.943, 5.76, 12.174], [-0.897, 2.116, 13.012], [2.098, 2.941, 13.109], [-6.331, 3.643, 13.082], [-0.207, 5.225, 13.13], [-3.226, 4.473, 13.079], [0.845, 1.625, 14.405], [1.632, 4.724, 14.407], [-1.451, 3.915, 14.442], [-3.775, 6.248, 14.456], [-4.516, 3.192, 14.48], [-5.063, 4.979, 15.766], [-1.974, 5.733, 15.799], [0.352, 3.429, 15.753], [-0.434, 0.366, 15.742], [-2.715, 2.631, 15.762], [-3.277, 4.427, 17.06], [-0.186, 5.21, 17.068], [2.132, 2.913, 17.07], [-6.346, 3.672, 17.064], [-0.94, 2.137, 17.068], [0.834, 1.603, 18.368], [-3.786, 6.226, 18.374], [-1.476, 3.915, 18.36], [1.597, 4.691, 18.366], [-4.554, 3.147, 18.367], [-5.075, 4.931, 19.665], [-1.984, 5.713, 19.674], [0.3, 3.381, 19.664], [-0.475, 0.311, 19.665], [-2.761, 2.623, 19.669], [-0.98, 2.082, 20.991], [2.08, 2.866, 20.98], [-3.287, 4.407, 20.934], [-0.198, 5.162, 20.967], [-6.392, 3.664, 20.971]]}}], "notes_on_the_results": {"notes": ["the chemical potentials given are in the middle of the range that the two crystals allow; the search could add or remove atoms at those, as if from a reservoir, and the interface energy includes what that gained; had the two crystals been their only source, with pure elements left over, the same cells would give about 3.0 J/m², or less if those elements reacted in turn"]}, "run_times": ["structure search with the learned potential PET-MAD, 4 runs (105 to 209 atoms): 364 to 925 s each on 16 vCPUs (AMD EPYC).", "r²SCAN relaxation in our DFT code (105 atoms): 393 s on 16 vCPUs (Intel Xeon).", "r²SCAN single point in our DFT code (105 atoms): 273 s on 16 vCPUs (AMD EPYC)."]}